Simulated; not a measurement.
{"formula": "Cu2AsO4", "space_group": "P-1", "property": "relaxed structure and formation energy", "method": {"name": "r²SCAN+U (U = 3 eV on Cu)", "program": "dft", "known_error": "On oxides, oxysalts and halides of mono- and divalent Cu in our tests, each left out of the fit of its elements' energies, it missed measured formation enthalpies by 0.02 eV per atom on average. Its competing phases and elements may have used any of our builds. Put on one zero, their energies agreed within 0.13 meV per atom in nine of ten, but about one magnetic run in fifty ended in another state."}, "notes": ["A learned potential took the relaxation's first steps, and DFT finished it. No distortion of lower symmetry was looked for, except any that an order of spins or orbitals brings, so the crystal may be unstable against one.", "The hull is built from a list of measured and predicted phases of these elements, in the same method. Most of those were relaxed by a learned potential and then loosely by DFT, which in a few left the potential's cell as it was.", "The energies of the metals with a U, and of O₂, F₂ and Cl₂, each have a shift that is fitted to measured formation enthalpies.", "A label such as Cu1 counts that element's sites, in the structure's order.", "The formation energy is relative to Cu's fitted energy, black As (not its usual form) and O₂'s fitted energy.", "Our list of phases has no other structure of this formula, so none was compared.", "Its gap is called direct or indirect in the zone of the magnetic cell, which is twice as large as the crystal's primitive cell and folds its bands.", "In our tests on ten oxides and oxychlorides of divalent Cu, the gap in r²SCAN with a U missed measured ones by 0.4 eV on average, and was from 1.0 too narrow to 0.4 too wide.", "r²SCAN+U can choose the wrong magnetic order, or give one to a crystal that really has none."], "caution": "Some of these results are doubtful; see the notes after them.", "structure": {"cell": {"a": 6.138, "b": 6.31, "c": 9.636, "alpha": 74.97, "beta": 84.39, "gamma": 78.72}, "sites": [["Cu", "2i", 0.0159, 0.118, 0.2305], ["Cu", "2i", 0.1927, 0.3497, 0.4397], ["Cu", "2i", 0.4505, 0.6088, 0.8665], ["Cu", "2i", 0.4516, 0.1608, 0.8588], ["As", "2i", 0.1069, 0.7049, 0.1149], ["As", "2i", 0.2922, 0.8038, 0.4953], ["O", "2i", 0.1188, 0.6527, 0.4529], ["O", "2i", 0.152, 0.2422, 0.8211], ["O", "2i", 0.146, 0.7016, 0.9378], ["O", "2i", 0.1886, 0.0686, 0.398], ["O", "2i", 0.2339, 0.9154, 0.1364], ["O", "2i", 0.2456, 0.4542, 0.2062], ["O", "2i", 0.2658, 0.7907, 0.6727], ["O", "2i", 0.4475, 0.2648, 0.5645]], "relaxed_in": "r²SCAN+U (U = 3 eV on Cu)", "before_relaxation": {"source": "a guess, made by putting other elements into another crystal's structure, and relaxing or resizing it with learned potentials", "space_group": "P-1", "cell": {"a": 6.146, "b": 6.435, "c": 9.564, "alpha": 74.44, "beta": 84.3, "gamma": 78.75}, "sites": [["Cu", "2i", 0.0202, 0.1089, 0.2296], ["Cu", "2i", 0.1958, 0.3282, 0.4653], ["Cu", "2i", 0.4408, 0.6147, 0.8694], ["Cu", "2i", 0.442, 0.1919, 0.8103], ["As", "2i", 0.1221, 0.6994, 0.1252], ["As", "2i", 0.2855, 0.8075, 0.502], ["O", "2i", 0.1266, 0.6322, 0.4791], ["O", "2i", 0.135, 0.2531, 0.8055], ["O", "2i", 0.1483, 0.7153, 0.9425], ["O", "2i", 0.1767, 0.0689, 0.405], ["O", "2i", 0.2529, 0.9014, 0.1522], ["O", "2i", 0.2678, 0.4504, 0.2085], ["O", "2i", 0.2788, 0.8028, 0.6796], ["O", "2i", 0.4585, 0.2534, 0.5747]]}}, "values": {"formation_energy_eV_per_atom": -1.068, "energy_above_hull_meV_per_atom": 27, "band_gap_eV": 0.78, "gap_is_direct": false, "least_direct_gap_eV": 0.82, "density_g_per_cm3": 5.0, "volume_Å3_per_atom": 12.61, "magnetic_order": "antiferromagnetic", "kind_of_order_is_decided_in_this_method": true, "net_moment_μB_per_formula_unit": 0.0, "dimensions_of_bonding": 3, "is_polar": false, "nearest_neighbours_Å": {"As–O": 1.65, "Cu–O": 1.86}, "neighbours": {"Cu1": "5 O (4 at 1.94 to 1.99 and 1 at 2.72 Å) [1 more O at 2.84 Å]", "Cu2": "5 O at 1.91 to 2.19 Å [distorted CuO₅ trigonal bipyramid]", "Cu3": "3 O (1 at 1.93, 1 at 1.96 and 1 at 2.21 Å, the nearest two 175° apart) and 2 Cu at 2.65 and 2.85 Å [CuO₃, flat, with angles of 75, 104 and 175°]", "Cu4": "2 O at 1.86 and 1.90 Å (170° apart) and 1 Cu at 2.85 Å [1 more O at 2.74 Å]", "As1 and As2": "4 O at 1.65 to 1.73 Å [AsO₄ tetrahedron, angles 102 to 117°]", "O1, O3, O4 and O5": "1 As at 1.70 to 1.73 Å and 2 Cu at 1.90 to 2.08 Å", "O2 and O8": "1 As at 1.65 to 1.66 Å and 1 Cu at 1.86 to 1.97 Å (As–O–Cu 123 to 148°)", "O6": "1 As at 1.70 Å and 3 Cu (1 at 1.93, 1 at 2.19 and 1 at 2.72 Å)", "O7": "1 As at 1.68 Å and 2 Cu at 1.94 and 2.21 Å"}, "shortest_distances_of_other_pairs_Å": {"Cu–As": 3.02}, "lowest_mixture_of_other_formulas": [{"formula": "Cu3(AsO4)2", "space_group": "P2_1/c", "share_of_atoms": 0.774, "formation_energy_eV_per_atom": -1.177, "structure_is_from": "the Materials Project"}, {"formula": "Cu2O", "space_group": "Pn-3m", "share_of_atoms": 0.143, "formation_energy_eV_per_atom": -0.575, "structure_is_from": "the Materials Project"}, {"formula": "CuAs2O4", "space_group": "P4_2/mbc", "share_of_atoms": 0.083, "formation_energy_eV_per_atom": -1.22, "structure_is_from": "the Materials Project"}], "energy_above_that_mixture_meV_per_atom": 27}, "notes_on_the_results": {"notes": ["The crystal's relaxation moved far from the starting structure.", "Through its 2 to 5 O, each Cu shares edges with 0 to 2 Cu, and corners with 1 to 2 Cu (Cu–O–Cu 114 to 131°) and 2 to 5 As. Through its 4 O, As1 shares corners with 8 Cu. Through its 4 O, As2 shares corners with 7 Cu.", "Occupations of the d shells' natural orbitals, out of 1 for each spin, with U = 3 eV on Cu: Cu1, majority 1.00 × 2, 0.99 × 3 and minority 1.00 × 3, 0.99, 0.32; Cu2, majority 1.00 × 2, 0.99 × 3 and minority 1.00 × 2, 0.99 × 2, 0.28; Cu3, 1.00 × 2, 0.99 × 2, 0.91 in both spins; Cu4, 1.00 × 3, 0.99, 0.90 in both spins.", "The electrons with a U may settle in several states, and this is the lowest that a search found in this cell."]}, "run_times": {"relaxation_and_ground_state": ["The learned potential PET-MAD, first guess at the structure, which DFT may not use (28 atoms): 17 s on 4 vCPUs (AMD EPYC).", "r²SCAN+U single point, 49 runs: from 13 s (28 atoms, 72 k-points, light settings) to 2.1 min (56 atoms, 60 k-points, spin-polarised) on 16 vCPUs (AMD EPYC), summing to 41 min.", "r²SCAN+U search for the lowest filling of the orbitals (28 atoms, 12 k-points, spin-polarised, light settings): 6.2 min on 4 vCPUs (AMD EPYC).", "r²SCAN+U search for the lowest filling of the orbitals (56 atoms, 6 k-points, spin-polarised, light settings): 29 s on 16 vCPUs (AMD EPYC).", "r²SCAN+U relaxation, 2 runs (spin-polarised): 91 s (56 atoms, 36 k-points, 5 steps) and 2.3 min (28 atoms, 120 k-points, 9 steps) on 16 vCPUs (AMD EPYC).", "r²SCAN+U single point with band energies, 2 runs (56 atoms, 60 k-points, spin-polarised): 3.0 min (bands at 62 k-points) and 4.8 min (bands at 140 k-points) on 16 vCPUs (AMD EPYC).", "Together these used 15 vCPU-hours."]}}